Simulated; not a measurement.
{"formula": "Ba2MgSi2O7", "space_group": "C2/c", "property": "spin–orbit splittings at the band edges", "method": {"name": "r²SCAN with spin–orbit coupling", "program": "dft", "known_error": "In our tests on 11 semiconductors with no atom heavier than tellurium, r²SCAN's split-off energies were typically 5% under the measured ones (in Carrier and Wei, arXiv:cond-mat/0403409), while its gaps are usually too narrow, and its spin splittings have had only one test against measurement (Sakano et al., arXiv:1205.3005)."}, "notes": ["The bands, and so the gap, were made self-consistent with spin–orbit coupling, with no atom moved.", "The crystal has an inversion, which with time reversal keeps every level twofold, so no band's spins are split.", "Coordinates of k are in the reciprocal axes of the conventional cell.", "The remaining notes are on the crystal's structure and ground state.", "The gap in r²SCAN is typically 20 to 30% too narrow, by our tests."], "values": {"r²SCAN_gap_without_the_coupling_eV": 5.23, "r²SCAN_gap_with_the_coupling_eV": 5.23, "valence_top_at": "zone-boundary point k = (0, 1, 0)", "conduction_bottom_at": "Γ", "valence_spin_splitting_meV": 0, "valence_spin_splitting_coefficient_α_eV_Å": 0, "conduction_spin_splitting_meV": 0, "conduction_spin_splitting_coefficient_α_eV_Å": 0}, "measured": ["Measured on Ba2MgSi2O7 (phase not stated): band gap 7.44 eV (approximate, host of Eu-doped phosphor, photoluminescence excitation)."], "structure": {"cell": {"a": 8.429, "b": 10.739, "c": 8.463, "beta": 110.77}, "sites": [["Ba", "8f", 0.2264, 0.0437, 0.4742], ["Mg", "4e", 0, 0.7417, 0.25], ["Si", "8f", 0.1145, 0.2835, 0.1367], ["O", "4e", 0, 0.3343, 0.25], ["O", "8f", 0.0291, 0.3523, 0.9551], ["O", "8f", 0.1105, 0.1337, 0.132], ["O", "8f", 0.1983, 0.1567, 0.7673]], "relaxed_in": "r²SCAN", "starting_structure": "a calculated one from the Materials Project"}, "ground_state": {"method": "r²SCAN", "program": "dft", "energy_above_hull_meV_per_atom": 0, "magnetic_order": "none"}, "notes_on_the_results": {"notes": ["Without the coupling, neither edge is a threefold level that lies clear of the other bands, so no split-off energy is given."]}, "run_times": {"this_property": ["r²SCAN+SOC single point with band energies (24 atoms, 30 k-points, with a search for the band edges over many further k-points): 26 s on 16 vCPUs (AMD EPYC)."]}}